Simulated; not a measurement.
{"formula": "BaTl2", "space_group": "P6_3/mmc", "property": "plasma frequency and Fermi velocity", "method": {"name": "r²SCAN", "program": "The DFT code and BoltzTraP2 26.3.1", "known_error": "In our tests on 28 metals, its plasma frequencies missed the measured ones by 13% in the median and were mostly too high, most of all in the magnets Fe and FeSn, at 1.7 and 2.6 times the measured."}, "notes": ["BoltzTraP2 interpolated the bands from 9504 irreducible k-points. The sums over the Fermi surface are at 300 K, without spin–orbit coupling. The plasma frequency is Drude's, unscreened. All electrons are taken to have one mean free path λ, which isn't calculated. Correlations that make electrons heavier are left out."], "values": {"plasma_frequency_eV": 1.71, "rms_fermi_velocity_1e5_m_per_s": 5.93, "resistivity_times_mean_free_path_1e-16_ohm_m2": 110, "lowest_plasma_frequency_eV": 1.31, "highest_plasma_frequency_eV": 1.88, "resistivity_times_mean_free_path_along_best_axis_1e-16_ohm_m2": 95.1, "resistivity_times_mean_free_path_along_worst_axis_1e-16_ohm_m2": 162}, "structure": {"cell": {"a": 5.288, "c": 8.579}, "sites": [["Ba", "2b", 0, 0, 0.25], ["Tl", "4f", "1/3", "2/3", 0.0463]], "relaxed_in": "r²SCAN", "starting_structure": "a calculated one from the Materials Project"}, "ground_state": {"method": "r²SCAN", "program": "dft", "energy_above_hull_meV_per_atom": 0, "magnetic_order": "none"}, "notes_on_the_results": {"notes": ["The plasma frequency is 1.88 eV in the ab plane and 1.31 along c, with a root mean square of 1.71. On their own k-mesh, these sums have 0.11 states per eV and atom at the Fermi level.", "The resistivity times λ is 95.1 × 10⁻¹⁶ Ω m² in the ab plane and 162 along c, with a harmonic mean of 110.", "The remaining notes are on the crystal's structure and ground state.", "Spin–orbit coupling takes the ground state's density of states at the Fermi level from 0.12 to 0.09 per eV per atom."]}, "run_times": {"this_property": ["r²SCAN single point with band energies, 2 runs (6 atoms, 320 k-points): 9 s (bands at 48 k-points) and 11 s (bands at 100 k-points) on 4 vCPUs (AMD EPYC).", "r²SCAN single point with band energies, 13 runs (6 atoms, 320 k-points): from 7 s (bands at 216 k-points) to 45 s (bands at 3,600 k-points) on 16 vCPUs (AMD EPYC), summing to 4.2 min.", "BoltzTraP2, band interpolation and Boltzmann transport, 5 runs (6 atoms): from 4 s (6 bands, 48 irreducible k-points) to 14 s (4 bands, 1,320 irreducible k-points) on 4 vCPUs (Intel Xeon), summing to 31 s.", "BoltzTraP2, band interpolation and Boltzmann transport, 2 runs (6 atoms): 89 s (6 bands, 3,600 irreducible k-points) and 11 min (4 bands, 9,504 irreducible k-points) on 32 vCPUs (AMD EPYC).", "Together these used 7.6 vCPU-hours."]}}